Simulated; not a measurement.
{"series": "Guests making the same hops into vacancies of amorphous Ta₄N₅, in which only the guest changes", "guest": "Rh", "host": "amorphous Ta₄N₅", "what": "One Rh atom on a site of Ta, hopping into a vacancy of that site's element beside it. A real glass needn't diffuse by vacancies, which can close up, above all when it's warm.", "method": "Plane-wave PAW DFT in our DFT code, in neutral cells at the host's own lattice, with a Gaussian smearing of 0.1 eV and no vibrational terms. r²SCAN relaxed the atoms to about 0.025 eV/Å, and ran climbing-image elastic bands to 0.06, at the one k-point (¼, ¼, ¼) and without the program's default test that a top has only one unstable direction. Its energies are single points with a search for lower electronic states, on a shifted 2×2×2 mesh, with a smooth cutoff centred on 510 eV, and are extrapolated to no smearing. PBEsol and RPBE have the same structures, scaled to the host's volume in that functional, with no relaxation or search of their own, so a very low barrier can come out negative. They start from r²SCAN's state, or for a foreign guest from V to Ni afresh, with a moment on it.", "search": "The learned potential PET-MAD-S 1.6 tried 24 random vacancies, each with up to three of its nearest like atoms. 24 stayed open at both ends of a hop with a barrier, and each took its easiest such hop. r²SCAN ran 12 of them for the host's own atom, and these are among those that it confirmed. So they aren't a fair sample of all its sites, and probably favour that atom over a guest. A guest starts from that atom's band. The potential also relaxed three bowed paths for it, and r²SCAN ran the lowest that went another way, if that was about as low. Other neighbours' hops, and the vacancy's way back round the guest, weren't tried.", "definitions": "The substitution energy is that of exchanging a host atom for the guest, with both elements as reservoirs. It and the binding count from any lower state to which the host relaxed once its atom was put back (host_settled_by_eV). A vacancy's formation energy is against its own element too. The binding is positive where the guest makes the vacancy cheaper to form. The barrier is the path's top over its start. The activation over the host's own atom is the guest's barrier, less that atom's on the same hop and less the binding. An element's reference is its crystal, relaxed in each functional: face-centred cubic Rh; body-centred cubic Ta. A rate is (kT/h) exp(−barrier/kT), with that prefactor assumed, for a guest that is already at the start. It ignores the hop back, and so is no rate of diffusion. Neighbours lie within 0.45 Å of the sum of the two covalent radii. Charges and volumes are Bader's, and are null where the program warned of unstable basins at or beside the guest, and for Be, whose charges proved erratic. Moments are Hirshfeld's, and in a host that is otherwise no magnet a small one on the cell alone may be an artefact. atoms_near lists those within 3.6 Å of the guest, by their x, y and z from it in Å. band is at the one k-point, and gives each image's distance of the guest from its start in Å, and its energy in eV. Of the other bands, an unfinished one was usually stopped as too high, so its top is no saddle, and one to no well ends under 0.05 eV below its top. band's_warnings are the program's own codes. estimated_change_at_a_relaxed_volume_eV comes from the pressures and the bulk modulus, and isn't included in any value.", "lab_check": "This sort of host hasn't been checked. In metallic glasses, changes between guests in the main method's mean activation over the host's own atom missed those in measured activation energies of diffusion by 105% of their size.", "known_errors": "Sites differ, and one guest's barriers in one host scatter by a median 60% of their mean. A missed path leaves a barrier too high. Twice as many bowed paths from another seed moved 48 barriers by a mean of 0.000 eV (0.0% of their mean size). Going from the one k-point to the mesh moved 1309 barriers of voids and vacancies by a mean of 0.05 eV (5% of their mean size), and a 3×3×3 mesh then moved 16 voids' barriers by a mean of 0.02 eV (1% of their mean size). VASP's r²SCAN, on the same structures, differed from 23 barriers by a mean of 0.005 eV (0.5% of their mean size). The test of a top's order left 13 voids' barriers unchanged, 12 of them in metallic glasses. Three more, in trial cells of nitrides, gave no comparison, as the repeat found a lower start. No larger cell was tried.", "the_host": {"cells": "3 periodic cells with no surface, chosen from four or five for a low energy and no strong Bragg peak, though so small a cell can be partly ordered or demixed. Learned potentials quenched them from the melt (NEP89, under 1 GPa, at about 600 K/ps), with springs to keep hot anions from pairing. The learned PET-MAD-S 1.6 annealed each briefly and kept whichever of 330 or more local disturbances, swaps of unlike atoms among them, lowered it, and r²SCAN relaxed it to about zero stress. Such a glass can still settle further, and a deposited film can be more porous, less pure or crystalline.", "atoms_in_a_cell": {"N": 65, "Ta": 52}, "in_r²SCAN_without_spin": {"density_g_cm3": 12.26, "one_cell's_rough_bulk_modulus_GPa": 240, "states_at_the_Fermi_level_per_eV_and_atom": 0.22, "mean_Bader_charges_e": {"N": -1.66, "Ta": 2.08}}}, "over_the_hops": {"on_Ta_sites": {"substitution_energy_eV": {"count": 4, "mean": {"r²SCAN": 1.72, "PBEsol": 2.09, "RPBE": 1.66}, "r²SCAN's_range": [1.12, 2.43], "r²SCAN's_standard_error": 0.31, "methods'_agreement_beyond_0.05_eV": {"on_each_member's_sign": {"agree": 4, "disagree": 0}, "on_each_pair's_order": {"agree": 5, "disagree": 0}}}, "binding_to_the_vacancy_eV": {"count": 3, "mean": {"PBEsol": -0.75, "RPBE": -0.65}, "r²SCAN's_range": [-1.19], "r²SCAN's_standard_error": 0.29, "methods'_agreement_beyond_0.05_eV": {"on_each_member's_sign": {"agree": 3, "disagree": 0}, "on_each_pair's_order": {"agree": 2, "disagree": 0}}}, "barrier_eV": {"count": 4, "mean": {"PBEsol": 0.94, "RPBE": 0.81}, "r²SCAN's_range": [0.64, 1.36], "r²SCAN's_standard_error": 0.15, "methods'_agreement_beyond_0.05_eV": {"on_each_member's_sign": {"agree": 4, "disagree": 0}, "on_each_pair's_order": {"agree": 6, "disagree": 0}}}, "activation_over_the_host's_own_atom_eV": {"count": 3, "mean": {"r²SCAN": 0.42, "PBEsol": 0.31, "RPBE": 0.21}, "r²SCAN's_range": [0.25, 0.52], "r²SCAN's_standard_error": 0.08, "methods'_agreement_beyond_0.05_eV": {"on_each_member's_sign": {"agree": 2, "disagree": 0}}}}}, "hops": [{"hop": 1, "cell": 1, "between_sites_of": "Ta", "barrier_eV": {"r²SCAN": 0.64, "PBEsol": 0.57, "RPBE": 0.56}, "end_over_start_eV": {"r²SCAN": 0.36, "PBEsol": 0.41, "RPBE": 0.4}, "substitution_energy_eV": {"r²SCAN": 2.04, "PBEsol": 2.53, "RPBE": 2.07}, "binding_to_the_vacancy_eV": {"r²SCAN": -1.19, "PBEsol": -0.92, "RPBE": -0.91}, "activation_over_the_host's_own_atom_eV": {"r²SCAN": 0.49, "PBEsol": 0.0, "RPBE": 0.13}, "barrier_of_the_host's_own_atom_eV": {"r²SCAN": 1.34, "PBEsol": 1.49, "RPBE": 1.34}, "vacancy's_formation_energy_with_no_guest_eV": {"PBEsol": 1.95, "RPBE": 0.97}, "log10_of_the_hop's_rate_per_s": {"100 °C": {"r²SCAN": 4.3, "PBEsol": 5.2, "RPBE": 5.3, "spread": 1.0}, "400 °C": {"r²SCAN": 8.4, "PBEsol": 8.9, "RPBE": 9.0, "spread": 0.6}}, "in_r²SCAN": {"with_no_vacancy": {"distance_from_the_site_Å": 0.7, "neighbours": {"N": {"count": 4, "shortest_Å": 2.07, "mean_Å": 2.1}, "Ta": {"count": 6, "shortest_Å": 2.73, "mean_Å": 2.91}}, "charge_e": 0.35, "volume_Å³": 15.3, "moment_μB": 0.0}, "at_the_start": {"neighbours": {"N": {"count": 4, "shortest_Å": 2.08, "mean_Å": 2.11}, "Ta": {"count": 5, "shortest_Å": 2.7, "mean_Å": 2.87}}, "charge_e": 0.46, "volume_Å³": 15.7, "moment_μB": 0.0, "atoms_near": "N 0.94 1.33 -1.28; N -0.99 -1.22 1.38; N -0.46 1.53 1.36; N 1.03 -1.51 -1.18; Ta 1.37 2.22 0.71; N -2.08 1.33 -1.11; Ta 0.02 0.07 2.73; Ta -0.30 -2.75 0.19; Ta 2.70 0.02 -0.98; N -1.78 -2.20 -1.11; Ta -0.69 2.76 -1.63; N 1.41 -1.38 2.87; N -0.96 -0.44 -3.39; N 3.30 1.24 0.65"}, "at_the_top": {"neighbours": {"N": {"count": 4, "shortest_Å": 2.02, "mean_Å": 2.15}, "Ta": {"count": 4, "shortest_Å": 2.83, "mean_Å": 2.92}}, "charge_e": 0.59, "volume_Å³": 16.1, "moment_μB": 0.0, "atoms_near": "N 0.20 1.41 1.43; N -0.25 -1.43 1.43; N -1.33 1.17 -1.10; N 1.65 1.18 -1.38; N -1.04 -2.18 -1.10; Ta 0.78 -0.09 2.72; N 1.84 -1.77 -1.24; Ta 0.46 -2.82 0.13; Ta 1.98 2.01 0.58; Ta 0.07 2.62 -1.70; N -0.19 -0.60 -3.43"}, "moving_most_across_the_top": "the guest", "at_the_end": {"neighbours": {"N": {"count": 5, "shortest_Å": 2.1, "mean_Å": 2.21}, "Ta": {"count": 6, "shortest_Å": 2.55, "mean_Å": 3.05}}, "charge_e": 0.51, "volume_Å³": 15.0, "moment_μB": 0.0}, "jump_Å": 2.6, "neighbours_left_behind": 7, "other_atoms_that_moved_over_1_Å": [], "band": [[0.0, 0.0], [0.3, 0.19], [0.8, 0.61], [1.4, 0.05], [1.5, -0.03], [1.5, 0.16], [2.0, 0.52], [2.6, 0.42]], "band's_warnings": ["neb_end_point"], "moved_with_spin": false, "rise_in_the_cell's_pressure_from_start_to_top_GPa": 0.07, "estimated_change_at_a_relaxed_volume_eV": {"barrier": 0.0}}}, {"hop": 2, "cell": 1, "between_sites_of": "Ta", "no_binding": "The guest's places with and without the vacancy are 1.7 Å apart, so the difference between two sites might count as binding.", "doubts": ["At the start, the guest lies over 1 Å from its place in the hop of the host's own atom."], "barrier_eV": {"r²SCAN": 1.36, "PBEsol": 1.53, "RPBE": 1.15}, "end_over_start_eV": {"r²SCAN": 1.07, "PBEsol": 1.35, "RPBE": 0.92}, "substitution_energy_eV": {"r²SCAN": 1.3, "PBEsol": 1.79, "RPBE": 1.24}, "barrier_of_the_host's_own_atom_eV": {"r²SCAN": 0.24, "PBEsol": 0.23, "RPBE": 0.36}, "vacancy's_formation_energy_with_no_guest_eV": {"r²SCAN": 3.36, "PBEsol": 3.97, "RPBE": 2.84}, "log10_of_the_hop's_rate_per_s": {"100 °C": {"r²SCAN": -5.5, "PBEsol": -7.8, "RPBE": -2.7, "spread": 5.1}, "400 °C": {"r²SCAN": 3.0, "PBEsol": 1.7, "RPBE": 4.5, "spread": 2.8}}, "host_settled_by_eV": {"r²SCAN": 0.04}, "in_r²SCAN": {"with_no_vacancy": {"distance_from_the_site_Å": 0.9, "neighbours": {"N": {"count": 2, "shortest_Å": 2.11, "mean_Å": 2.19}, "Ta": {"count": 8, "shortest_Å": 2.39, "mean_Å": 3.01}}, "charge_e": -0.51, "volume_Å³": 18.7, "moment_μB": 0.0}, "at_the_start": {"neighbours": {"N": {"count": 4, "shortest_Å": 2.02, "mean_Å": 2.08}, "Ta": {"count": 4, "shortest_Å": 2.61, "mean_Å": 3.04}}, "charge_e": 0.5, "volume_Å³": 17.6, "moment_μB": 0.0}, "at_the_top": {"neighbours": {"N": {"count": 4, "shortest_Å": 2.0, "mean_Å": 2.17}, "Ta": {"count": 4, "shortest_Å": 2.81, "mean_Å": 2.9}}, "charge_e": 0.51, "volume_Å³": 17.1, "moment_μB": 0.0}, "moving_most_across_the_top": "the guest", "at_the_end": {"neighbours": {"N": {"count": 4, "shortest_Å": 2.05, "mean_Å": 2.19}, "Ta": {"count": 4, "shortest_Å": 2.59, "mean_Å": 2.83}}, "charge_e": 0.32, "volume_Å³": 17.2, "moment_μB": 0.4, "cell's_moment_μB": 0.5, "moment's_size_in_each_method_μB": {"r²SCAN": 0.4, "PBEsol": 0.0, "RPBE": 0.0}}, "jump_Å": 1.55, "neighbours_left_behind": 3, "other_atoms_that_moved_over_1_Å": ["Ta 1.1"], "band": [[0.0, 0.0], [0.0, 0.09], [0.0, 0.27], [0.1, 0.33], [0.1, 0.37], [0.1, 0.43], [0.3, 0.67], [0.6, 1.04], [1.0, 1.27], [1.3, 1.14], [1.6, 1.02]], "other_bands'_tops_eV": ["1.27"], "moved_with_spin": false, "rise_in_the_cell's_pressure_from_start_to_top_GPa": 1.1, "estimated_change_at_a_relaxed_volume_eV": {"barrier": -0.02}}, "notes_on_the_results": {"doubts": ["At the end, a host atom lies over 1 Å from its place in the hop of the host's own atom."]}}, {"hop": 3, "cell": 3, "between_sites_of": "Ta", "doubts": ["Some of these results are doubtful; see the notes after them."], "barrier_eV": {"PBEsol": 0.92, "RPBE": 0.82}, "end_over_start_eV": {"RPBE": 0.41}, "substitution_energy_eV": {"r²SCAN": 2.43, "PBEsol": 2.58, "RPBE": 2.28}, "binding_to_the_vacancy_eV": {"PBEsol": -0.4, "RPBE": -0.3}, "activation_over_the_host's_own_atom_eV": {"r²SCAN": 0.52, "PBEsol": 0.64, "RPBE": 0.32}, "barrier_of_the_host's_own_atom_eV": {"r²SCAN": 0.69, "PBEsol": 0.67, "RPBE": 0.8}, "vacancy's_formation_energy_with_no_guest_eV": {"r²SCAN": 1.88, "PBEsol": 2.37, "RPBE": 1.44}, "log10_of_the_hop's_rate_per_s": {"100 °C": {"r²SCAN": -0.6, "PBEsol": 0.5, "RPBE": 1.8, "spread": 2.4}, "400 °C": {"r²SCAN": 5.6, "PBEsol": 6.3, "RPBE": 7.0, "spread": 1.4}}, "in_r²SCAN": {"with_no_vacancy": {"distance_from_the_site_Å": 0.4, "neighbours": {"N": {"count": 4, "shortest_Å": 2.03, "mean_Å": 2.2}, "Ta": {"count": 6, "shortest_Å": 2.55, "mean_Å": 2.88}}, "charge_e": 0.16, "volume_Å³": 15.9, "moment_μB": 0.0}, "at_the_start": {"neighbours": {"N": {"count": 4, "shortest_Å": 1.95, "mean_Å": 2.15}, "Ta": {"count": 7, "shortest_Å": 2.58, "mean_Å": 3.11}}, "charge_e": 0.43, "volume_Å³": 16.2, "moment_μB": 0.0, "atoms_near": "N 0.25 1.45 1.28; N 1.38 -0.78 1.36; N -0.91 1.52 -1.41; N -0.72 -2.18 -0.17; Ta -2.28 -1.08 0.55; Ta 0.52 -2.49 1.36; N 1.95 0.80 -1.98; Ta -2.56 1.47 -0.30; Ta 0.76 0.24 2.89; N -2.52 0.77 1.76; Ta 0.26 1.17 -3.03; Ta 2.25 -1.10 -2.45; Ta -1.27 2.29 2.39"}, "at_the_top": {"neighbours": {"N": {"count": 3, "shortest_Å": 2.0, "mean_Å": 2.07}, "Ta": {"count": 6, "shortest_Å": 2.76, "mean_Å": 3.08}}, "charge_e": 0.46, "volume_Å³": 16.9, "moment_μB": 0.0, "atoms_near": "N -0.65 1.50 1.15; N 0.81 -0.79 1.66; N 0.63 0.93 -1.89; N -1.46 -2.13 -0.22; Ta -0.27 -2.38 1.36; N 2.38 -1.10 -0.86; Ta -0.13 0.38 2.85; Ta 1.28 -0.91 -2.55; N 2.12 2.12 0.22; Ta -2.90 -1.00 0.37; Ta 1.23 2.77 -1.30; Ta 0.61 3.02 1.59; N 0.96 -2.83 -1.96"}, "moving_most_across_the_top": "the guest", "at_the_end": {"neighbours": {"N": {"count": 5, "shortest_Å": 2.03, "mean_Å": 2.2}, "Ta": {"count": 5, "shortest_Å": 2.7, "mean_Å": 2.99}}, "charge_e": 0.57, "volume_Å³": 15.7, "moment_μB": 0.0}, "jump_Å": 1.71, "neighbours_left_behind": 6, "other_atoms_that_moved_over_1_Å": ["N 1.1"], "band": [[0.0, 0.0], [0.0, 0.11], [0.2, 0.15], [0.3, 0.24], [0.9, 0.9], [1.6, 0.35], [1.7, 0.24]], "moved_with_spin": false, "rise_in_the_cell's_pressure_from_start_to_top_GPa": 0.51, "estimated_change_at_a_relaxed_volume_eV": {"barrier": 0.01}}, "notes_on_the_results": {"doubts": ["At the start, a host atom lies over 1 Å from its place in the hop of the host's own atom."]}}, {"hop": 4, "cell": 3, "between_sites_of": "Ta", "barrier_eV": {"r²SCAN": 0.83, "PBEsol": 0.74, "RPBE": 0.72}, "end_over_start_eV": {"r²SCAN": 0.06, "PBEsol": -0.06, "RPBE": 0.07}, "substitution_energy_eV": {"r²SCAN": 1.12, "PBEsol": 1.46, "RPBE": 1.04}, "binding_to_the_vacancy_eV": {"r²SCAN": -0.8, "PBEsol": -0.94, "RPBE": -0.74}, "activation_over_the_host's_own_atom_eV": {"r²SCAN": 0.25, "PBEsol": 0.27, "RPBE": 0.18}, "barrier_of_the_host's_own_atom_eV": {"r²SCAN": 1.38, "PBEsol": 1.4, "RPBE": 1.28}, "vacancy's_formation_energy_with_no_guest_eV": {"r²SCAN": 1.38, "PBEsol": 1.85, "RPBE": 1.02}, "log10_of_the_hop's_rate_per_s": {"100 °C": {"r²SCAN": 1.6, "PBEsol": 2.9, "RPBE": 3.2, "spread": 1.6}, "400 °C": {"r²SCAN": 6.9, "PBEsol": 7.6, "RPBE": 7.8, "spread": 0.9}}, "in_r²SCAN": {"with_no_vacancy": {"distance_from_the_site_Å": 0.8, "neighbours": {"N": {"count": 3, "shortest_Å": 2.07, "mean_Å": 2.19}, "Ta": {"count": 5, "shortest_Å": 2.45, "mean_Å": 2.88}}, "charge_e": -0.02, "volume_Å³": 18.6, "moment_μB": 0.0}, "at_the_start": {"neighbours": {"N": {"count": 3, "shortest_Å": 2.03, "mean_Å": 2.31}, "Ta": {"count": 5, "shortest_Å": 2.53, "mean_Å": 2.84}}, "charge_e": -0.01, "volume_Å³": 17.1, "moment_μB": 0.0, "atoms_near": "N -1.91 0.41 -0.57; N 1.14 -0.53 -2.09; N 2.21 -0.16 1.07; Ta -0.89 -0.38 -2.34; Ta -0.89 -2.40 0.45; Ta -1.89 1.24 1.28; N 1.80 1.81 -0.51; N 0.16 -1.78 2.05; N -0.35 0.72 2.65; Ta 2.89 0.09 -1.05; N 0.62 -3.06 -0.66; N -2.18 -2.10 -1.28; Ta 1.46 -0.16 3.04; N -0.99 3.10 1.41"}, "at_the_top": {"neighbours": {"N": {"count": 4, "shortest_Å": 2.12, "mean_Å": 2.22}, "Ta": {"count": 6, "shortest_Å": 2.51, "mean_Å": 2.95}}, "charge_e": 0.2, "volume_Å³": 16.3, "moment_μB": 0.0, "atoms_near": "N 1.65 0.68 1.15; N 0.44 0.31 -2.06; N -0.56 -0.95 1.85; N -0.08 -2.35 -0.70; Ta -1.79 -1.73 0.35; Ta 2.32 0.91 -1.01; Ta -1.55 0.41 -2.26; N -2.60 1.12 -0.57; N 1.25 2.61 -0.51; Ta 1.07 -1.74 -2.16; N -0.99 1.52 2.56; N 2.72 -1.09 -1.27; Ta 0.83 0.72 3.09; Ta -2.55 2.00 1.19; N -2.92 -1.38 -1.32"}, "moving_most_across_the_top": "the guest", "at_the_end": {"neighbours": {"N": {"count": 4, "shortest_Å": 2.02, "mean_Å": 2.1}, "Ta": {"count": 6, "shortest_Å": 2.65, "mean_Å": 2.98}}, "charge_e": 0.55, "volume_Å³": 15.4, "moment_μB": 0.0}, "jump_Å": 2.59, "neighbours_left_behind": 4, "other_atoms_that_moved_over_1_Å": [], "band": [[0.0, 0.0], [0.5, 0.49], [1.1, 0.85], [1.5, 0.61], [1.6, 0.55], [1.7, 0.5], [2.2, 0.39], [2.6, 0.02]], "moved_with_spin": false, "rise_in_the_cell's_pressure_from_start_to_top_GPa": 0.43, "estimated_change_at_a_relaxed_volume_eV": {"barrier": -0.01}}}], "run_times": ["r²SCAN relaxations and elastic bands in our DFT code, for a hop into a vacancy, 8 runs (116 atoms): 47 to 208 s each on one H200.", "searches for lower electronic states, and single points in r²SCAN, PBEsol and RPBE, in our DFT code, 14 runs (116 to 117 atoms): 42 to 170 s each on one H200.", "a search for paths on the learned potential PET-MAD-S 1.6, 4 runs (116 atoms): 913 to 1,294 s each on 4 vCPUs (AMD EPYC).", "r²SCAN relaxations in our DFT code, of a guest on the host's site, 4 runs (117 atoms): 326 to 592 s each on 8 vCPUs (AMD EPYC).", "r²SCAN relaxation of an element's crystal in our DFT code, 2 runs (1 atoms): 9 to 11 s each on 8 vCPUs (AMD EPYC).", "PBEsol relaxation of an element's crystal in our DFT code, 2 runs (1 atoms): 7 to 8 s each on 8 vCPUs (AMD EPYC).", "RPBE relaxation of an element's crystal in our DFT code, 2 runs (1 atoms): 9 s each on 8 vCPUs (AMD EPYC).", "searches for lower electronic states, and single points in r²SCAN, PBEsol and RPBE, in our DFT code, 2 runs (117 atoms): 46 to 49 s each on one H100."]}